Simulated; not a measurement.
{"formula": "Nb2Te3O11", "space_group": "P2_12_12", "property": "phonon spectrum", "method": {"name": "harmonic phonons by finite displacements in r²SCAN", "program": "Our DFT code for the forces and phonopy 4.13 for the interpolation, with our own scripts for the force constants and sums", "known_error": "In our tests of r²SCAN, 11 of 136 crystals with a measured structure had an imaginary mode, and in 7 crystals whose lowest mode was at 20i to 73i cm⁻¹, VASP's lay within 9 cm⁻¹ of it."}, "notes": ["The force constants are from frozen waves at 10 distinct wavevectors, on a superlattice that is at least 16 Å across.", "The LO–TO splitting is from Born charges and ε∞ found by perturbation theory in our DFT code with r²SCAN.", "The optical frequencies at Γ are without the shift of the longitudinal modes.", "The zone's boundary is listed only where a wave doubles the cell.", "The dispersion's lines are in the reciprocal axes of the conventional cell, and run from Γ up to the wave that doubles the primitive cell. A point with * is interpolated, which is least sure for the lowest branches, and can make a real mode imaginary. At ζ = 0 the longitudinal modes have their shift for that direction. Only the lowest and the highest modes are listed, and … stands for the rest.", "A negative frequency is an imaginary one.", "Wavevectors q are in the reciprocal axes of the conventional cell.", "The values leave out spin–orbit coupling.", "The remaining notes are on the crystal's structure and ground state.", "In a wide-gap oxide of Ti, V, Nb, Ta, Mo or W, the gap in r²SCAN is typically 0 to 15% below the measured edge of absorption, by our tests."], "caution": "Some of these results are doubtful; see the notes after them.", "structure": {"cell": {"a": 7.8, "b": 15.764, "c": 4.028}, "sites": [["Nb", "4c", 0.1284, 0.3983, 0.2523], ["Te", "2a", 0, 0, 0.1372], ["Te", "4c", 0.1902, 0.2032, 0.8587], ["O", "2b", 0, 0.5, 0.1959], ["O", "4c", 0.0819, 0.6722, 0.2114], ["O", "4c", 0.1366, 0.1148, 0.1597], ["O", "4c", 0.1461, 0.9563, 0.8063], ["O", "4c", 0.1485, 0.3933, 0.697], ["O", "4c", 0.2486, 0.782, 0.8123]], "relaxed_in": "r²SCAN", "starting_structure": "a measured one from the Crystallography Open Database"}, "values": {"has_imaginary_modes": true, "most_imaginary_frequency_cm-1": -44, "most_imaginary_at": "q = (0, 0, 1/2)", "highest_frequency_cm-1": 961, "optical_frequencies_at_gamma_cm-1": [-17, 46, 46, 57, 59, 67, 76, 79, 88, 93, 98, 100, 107, 109, 116, 125, 131, 138, 142, 146, 146, 161, 161, 162, 164, 170, 190, 193, 204, 207, 209, 211, 214, 214, 224, 226, 229, 243, 252, 260, 264, 275, 277, 277, 281, 283, 294, 298, 301, 302, 302, 318, 330, 336, 346, 348, 352, 353, 361, 363, 367, 374, 382, 391, 410, 435, 435, 436, 445, 454, 475, 578, 581, 619, 639, 650, 656, 656, 672, 674, 678, 678, 681, 681, 771, 803, 814, 819, 842, 876, 886, 929, 932], "highest_longitudinal_frequency_at_gamma_cm-1": 952, "frequencies_at_zone_boundary_cm-1": {"q = (0, 0, 1/2)": [-44, -42, -22, 50, 57, 58, 59, 65, 66, 76, 77, 80, 85, 86, 106, 107, 116, 123, 128, 136, 137, 138, 151, 154, 155, 164, 171, 173, 178, 190, 203, 204, 211, 226, 228, 230, 233, 242, 251, 251, 256, 258, 267, 268, 271, 285, 285, 290, 290, 295, 296, 297, 306, 310, 314, 329, 329, 342, 343, 356, 358, 358, 370, 372, 374, 375, 379, 382, 441, 444, 457, 463, 465, 469, 559, 565, 604, 615, 637, 644, 653, 669, 673, 695, 709, 761, 794, 797, 799, 807, 819, 826, 938, 939, 958, 959], "q = (0, 1/2, 1/2)": [-41, -41, 18, 18, 64, 64, 67, 67, 68, 68, 79, 79, 81, 81, 105, 105, 123, 123, 133, 133, 137, 137, 149, 149, 157, 157, 172, 172, 188, 188, 205, 205, 216, 216, 228, 228, 245, 245, 251, 251, 260, 260, 262, 262, 277, 277, 289, 289, 292, 292, 296, 296, 310, 310, 317, 317, 340, 340, 347, 347, 359, 359, 370, 370, 376, 376, 379, 379, 442, 442, 460, 460, 467, 467, 566, 566, 609, 609, 644, 644, 655, 655, 675, 675, 743, 743, 798, 798, 800, 800, 824, 824, 938, 938, 958, 958], "q = (1/2, 0, 1/2)": [-17, -17, 33, 33, 62, 62, 68, 68, 75, 75, 89, 89, 91, 91, 104, 104, 110, 110, 125, 125, 133, 133, 152, 152, 159, 159, 169, 169, 188, 188, 205, 205, 215, 215, 226, 226, 243, 243, 248, 248, 257, 257, 272, 272, 275, 275, 287, 287, 294, 294, 301, 301, 309, 309, 316, 316, 339, 339, 346, 346, 362, 362, 370, 370, 377, 377, 384, 384, 454, 454, 456, 456, 465, 465, 564, 564, 618, 618, 647, 647, 653, 653, 707, 707, 728, 728, 783, 783, 812, 812, 817, 817, 939, 939, 961, 961], "q = (1/2, 1/2, 1/2)": [-13, -13, 46, 46, 56, 56, 67, 67, 69, 69, 89, 89, 89, 89, 104, 104, 113, 113, 130, 130, 130, 130, 147, 147, 158, 158, 172, 172, 191, 191, 205, 205, 212, 212, 225, 225, 242, 242, 250, 250, 258, 258, 271, 271, 280, 280, 285, 285, 295, 295, 301, 301, 308, 308, 316, 316, 340, 340, 344, 344, 362, 362, 373, 373, 376, 376, 382, 382, 450, 450, 461, 461, 463, 463, 567, 567, 611, 611, 645, 645, 658, 658, 710, 710, 724, 724, 784, 784, 811, 811, 818, 818, 939, 939, 961, 961], "q = (1/2, 0, 0)": [-10, -10, 48, 48, 55, 55, 62, 62, 66, 66, 78, 78, 95, 95, 104, 104, 109, 109, 118, 118, 134, 134, 144, 144, 162, 162, 169, 169, 195, 195, 200, 200, 205, 205, 213, 213, 218, 218, 229, 229, 244, 244, 254, 254, 280, 280, 285, 285, 296, 296, 302, 302, 302, 302, 322, 322, 336, 336, 353, 353, 361, 361, 372, 372, 376, 376, 402, 402, 440, 440, 456, 456, 470, 470, 584, 584, 632, 632, 660, 660, 663, 663, 679, 679, 680, 680, 778, 778, 794, 794, 842, 842, 896, 896, 943, 943], "q = (0, 1/2, 0)": [26, 26, 29, 29, 50, 50, 55, 55, 72, 72, 77, 77, 95, 95, 100, 100, 114, 114, 133, 133, 140, 140, 144, 144, 157, 157, 165, 165, 183, 183, 200, 200, 210, 210, 217, 217, 227, 227, 231, 231, 254, 254, 262, 262, 274, 274, 285, 285, 294, 294, 301, 301, 309, 309, 335, 335, 342, 342, 353, 353, 355, 355, 369, 369, 384, 384, 405, 405, 432, 432, 442, 442, 469, 469, 586, 586, 640, 640, 656, 656, 673, 673, 678, 678, 681, 681, 771, 771, 816, 816, 846, 846, 881, 881, 936, 936], "q = (1/2, 1/2, 0)": [34, 34, 42, 42, 54, 54, 56, 56, 73, 73, 76, 76, 92, 92, 104, 104, 106, 106, 119, 119, 135, 135, 142, 142, 163, 163, 168, 168, 197, 197, 202, 202, 203, 203, 217, 217, 218, 218, 224, 224, 245, 245, 262, 262, 282, 282, 290, 290, 290, 290, 299, 299, 303, 303, 327, 327, 329, 329, 353, 353, 362, 362, 372, 372, 375, 375, 402, 402, 439, 439, 458, 458, 468, 468, 590, 590, 628, 628, 657, 657, 665, 665, 679, 679, 680, 680, 778, 778, 794, 794, 842, 842, 895, 895, 943, 943]}, "dispersion_cm-1": {"(ζ, 0, 0)": {"ζ = 0": [-17, 0, 0, 0, 46, 47, 57, 59, 67, 76, 80, 89, 93, 98, 100, 107, 109, "…", 876, 882, 886, 929, 952], "ζ = 1/4*": [-23, 25, 37, 38, 42, 53, 60, 63, 65, 70, 75, 79, 89, 100, 101, "…", 856, 889, 897, 933, 950], "ζ = 1/3*": [-24, 32, 34, 46, 51, 56, 57, 64, 66, 67, 76, 77, 90, 96, 101, "…", 851, 891, 898, 936, 948], "ζ = 1/2": [-10, -10, 48, 48, 55, 55, 62, 62, 66, 66, 78, 78, 95, 95, 104, 104, 109, 109, 118, 118, 134, 134, 144, 144, 162, 162, 169, 169, 195, 195, "…", 778, 778, 794, 794, 842, 842, 896, 896, 943, 943]}, "(0, ζ, 0)": {"ζ = 0": [0, 0, 0, 19, 46, 47, 59, 59, 67, 76, 79, 88, 93, 98, 100, 109, 109, "…", 850, 876, 886, 932, 940], "ζ = 1/4*": [12, 16, 27, 29, 41, 49, 51, 67, 69, 70, 79, 83, 94, 97, 99, "…", 849, 877, 884, 933, 939], "ζ = 1/2": [26, 26, 29, 29, 50, 50, 55, 55, 72, 72, 77, 77, 95, 95, 100, 100, 114, 114, 133, 133, 140, 140, 144, 144, 157, 157, 165, 165, 183, 183, "…", 771, 771, 816, 816, 846, 846, 881, 881, 936, 936]}, "(0, 0, ζ)": {"ζ = 0": [-17, 0, 0, 0, 46, 47, 57, 59, 67, 76, 79, 88, 93, 98, 100, 107, 109, "…", 847, 876, 894, 929, 932], "ζ = 1/4*": [-18, 36, 38, 52, 54, 63, 64, 73, 73, 80, 87, 89, 95, 102, 103, "…", 833, 914, 920, 943, 946], "ζ = 1/2": [-44, -42, -22, 50, 57, 58, 59, 65, 66, 76, 77, 80, 85, 86, 106, "…", 826, 938, 939, 958, 959]}}, "density_of_states": {"bin_width_cm-1": 50, "percent_of_modes": [3, 11, 10, 7, 10, 11, 8, 9, 3, 4, 0, 2, 3, 5, 2, 2, 4, 1, 3, 1], "percent_imaginary": 0.6}, "mean_frequency_cm-1": null, "zero_point_energy_meV_per_atom": null, "vibrational_entropy_J_per_K_mol_atoms": null, "isochoric_heat_capacity_J_per_K_mol_atoms": null}, "ground_state": {"method": "r²SCAN", "program": "our DFT code", "energy_above_hull_meV_per_atom": 0, "magnetic_order": "none"}, "notes_on_the_results": {"notes": ["There are imaginary modes at 6 of the 10 wavevectors that were calculated. The lowest calculated mode is 44i cm⁻¹ at q = (0, 0, 1/2). It has 56% of its kinetic energy on O and 40% on Te. O moves furthest. So the crystal would distort at 0 K, unless zero-point motion prevents it. Heat can make such a structure stable, which harmonic phonons can't show.", "The sums over the modes don't count as values, since they need every mode to be real. With every imaginary mode, which is 0.6% of all, taken as a real one of the same size, the sums over the zone give a mean frequency of 348 cm⁻¹, a zero-point energy of 64.8 meV per atom, and at 298 K an entropy of 23.1 and a heat capacity of 19.2 J/(K·mol of atoms). The lowest gap in the spectrum runs from 413 to 432 cm⁻¹."]}, "run_times": {"this_property": ["Our DFT code, r²SCAN single point (32 atoms, 48 k-points): 54 s on 4 vCPUs (AMD EPYC).", "Our DFT code, r²SCAN single point, 318 runs: from 15 s (32 atoms, 48 k-points) to 3.7 min (128 atoms, 12 k-points) on 16 vCPUs, summing to 5.6 h.", "Our DFT code, r²SCAN DFPT permittivity and Born charges with their ground state (32 atoms, 16 k-points, further k-points of its own for the field's response): 35 s on 16 vCPUs (AMD EPYC).", "phonopy, phonon spectrum and thermal properties from given force constants (32 atoms): 15 s on 4 vCPUs (Intel Xeon).", "phonopy, phonon density of states from given force constants (32 atoms): 3 s on 4 vCPUs (Intel Xeon).", "phonopy, phonon dispersion from given force constants (32 atoms): 2 s on 4 vCPUs (Intel Xeon).", "Together these used 90 vCPU-hours."]}}